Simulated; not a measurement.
{"formula": "InCrO3", "space_group": "Pnma", "property": "band gap", "method": {"name": "HSE06, without phonons or spin–orbit coupling", "program": "dft", "known_error": "In our tests on 44 magnetic insulators of 3d metals, HSE06 missed the measured gap, mostly an edge of absorption, by 0.7 eV on average, and was usually too wide."}, "notes": ["Excitations within a partly filled d shell can absorb light far below this gap.", "HSE06 with spin–orbit coupling isn't set up here for magnets.", "Spin–orbit coupling, which is left out, may change this gap.", "Coordinates of k are in the reciprocal axes of the conventional cell.", "The remaining notes are on the crystal's structure and ground state.", "r²SCAN+U can choose the wrong magnetic order, or give one to a crystal that really has none."], "structure": {"cell": {"a": 5.37, "b": 7.572, "c": 5.172}, "sites": [["In", "4c", 0.0612, 0.25, 0.4794], ["Cr", "4a", 0, 0, 0], ["O", "4c", 0.4415, 0.25, 0.6255], ["O", "8d", 0.1955, 0.5665, 0.6918]], "relaxed_in": "r²SCAN+U (U = 1 eV on Cr)", "starting_structure": "a calculated one from the Materials Project"}, "values": {"band_gap_eV": 3.07, "gap_type": "indirect", "valence_top_at": "zone-boundary point k = (0.5, 0, 0.5)", "conduction_bottom_at": "Γ", "least_direct_gap_eV": 3.34, "least_direct_gap_at": "Γ", "band_gap_with_spin_orbit_eV": null, "sizes_of_the_largest_moments_within_atomic_spheres_μB": {"Cr": 2.44}}, "measured": ["Measured: ordered moment 2.5 μB (for Cr, 1.5 K, neutron powder diffraction).", "Measured: ordered moment 2.5 μB (for Cr, at 1.5 K, by neutron diffraction, on a polycrystal)."], "ground_state": {"method": "r²SCAN+U", "program": "dft", "energy_above_hull_meV_per_atom": 39, "band_gap_eV": 1.99, "magnetic_order": "antiferromagnetic"}, "run_times": {"this_property": ["HSE06 single point (20 atoms, 32 k-points, spin-polarised): 73 s on 16 vCPUs (AMD EPYC)."]}}